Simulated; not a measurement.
{"material": "amorphous As₄₃Ge₂₇Te₃₀", "family": "infrared chalcogenide glasses", "design": {"base": "As", "second": "Te", "second_percent": 30, "third": "Ge", "third_percent": 27, "fourth": null, "fourth_percent": 0}, "nominal_atomic_percent": {"As": 43.0, "Ge": 27.0, "Te": 30.0}, "method": "One cell of this glass, which learned potentials quenched from the melt and DFT then relaxed. One cell's values scatter about the glass's. The melts were cooled under a load, which was chosen to bring six trial glasses near their measured densities. So fast a quench leaves more disorder than a real glass has, and the composition may really crystallise or unmix. VASP then calculated the cells in r²SCAN+rVV10 at one k-point, without spin. A cell counts as relaxed if no force is over 0.15 eV/Å. A learned potential proposes how the ions follow a strain or a field, and directions in which it slides are pinned. That can leave one cell's modulus a fifth too high. The moduli are Voigt's averages, an upper bound. Neighbours are counted within 0.4 Å of the sum of their covalent radii but not across four-membered rings, and their means are over the atoms. The mean bond length averages each kind of bond's median. The formation energy is from the elements' crystals and molecules, whose runs had their own cutoff and k-meshes, with no correction. The electrons' responses are plain r²SCAN's. The spectrum is of independent electrons on a finer mesh, with the empty bands raised by HSE06's shift. Tauc's line is fitted where α is 100,000 to 400,000 per cm. The index is at 1550 nm, from that spectrum alone. The index leaves out the defects' absorption, below the Tauc gap or under 0.25 eV in r²SCAN. A nearly gapless cell's index can be a fifth from the others'.", "check_against_measurements": {"summary": "Against measurements on chalcogenide films and glasses, this method's mean error, and its root-mean-square error in a change, were: density 3% low and 4% (32 cases, and 1 with no value); Young's modulus 14% low and 20% (32 cases); index 7% high and 11% (18 cases); dielectric constant κ 4% high and 24% (8 cases, and 2 with no value); Tauc gap 22% low and 29% (27 cases). Over amorphous materials of all sorts, they were 1% high and 2% for 50 bond lengths, and 1% high and 13% for 53 coordination numbers. Between like materials the Tauc gap did no better than predicting no change. There were too few cases to judge dielectric constant κ. No formation energy or thermal conductivity was compared.", "properties": {"density": {"bar": "met", "least_change_taken_as_resolved": "10%"}, "Young's modulus": {"bar": "missed, with an error in a change of 20%, against a bar of 13% and 44% for predicting no change", "least_change_taken_as_resolved": "22%"}, "refractive index": {"bar": "missed, with an error in a change of 11%, against a bar of 3.5% and 22% for predicting no change", "least_change_taken_as_resolved": "13%"}, "mean bond length": {"bar": "missed, with an error in a change of 2.7% among films, against a bar of 2% and 22% for predicting no change", "least_change_taken_as_resolved": "4%"}, "mean coordination number": {"bar": "missed, with an error in a change of 13% (15% among films), against a bar of 10% and 69% for predicting no change", "least_change_taken_as_resolved": "17%"}}, "failed": {"Tauc gap, between like materials": "an error in a change of 29%, against a bar of 9% and 24% for predicting no change"}}, "atoms_in_the_cell": {"As": 42, "Ge": 26, "Te": 29}, "density_g_per_cm3": 5.281, "youngs_modulus_gpa": 29.621, "mean_coordination": 2.99, "mean_bond_length_angstrom": 2.558, "formation_energy_ev_per_atom": 0.081, "refractive_index": 4.545, "bulk_modulus_gpa": 21.252, "shear_modulus_gpa": 11.683, "hse06_gap_between_levels_at_gamma_ev": 0.504, "failures": ["It gave no response to a field. Its gap in r²SCAN is under 0.25 eV, which is too narrow for a finite field."], "structure_from_the_learned_potential": {"cubic_cell_side_angstrom": 14.062, "positions_angstrom": {"As": [[3.144, 13.444, 13.894], [0.885, 11.712, 1.415], [2.662, 2.766, 7.021], [6.621, 5.929, 13.135], [1.101, 1.235, 2.81], [7.173, 3.595, 6.264], [8.567, 2.023, 4.978], [13.072, 1.117, 1.538], [6.539, 0.956, 4.048], [9.979, 13.785, 12.816], [11.675, 12.028, 13.331], [6.383, 11.475, 6.947], [0.946, 5.409, 4.704], [4.321, 10.193, 6.578], [9.648, 9.222, 10.79], [3.537, 13.064, 8.309], [11.14, 5.963, 11.719], [8.47, 3.774, 1.894], [7.139, 0.41, 8.812], [10.783, 9.29, 7.443], [0.007, 4.936, 6.932], [10.646, 6.772, 14.06], [3.885, 12.944, 3.574], [7.929, 11.328, 4.987], [4.698, 12.432, 10.386], [7.08, 8.139, 0.019], [11.366, 1.859, 12.537], [10.335, 10.438, 0.596], [10.68, 6.834, 7.95], [1.909, 7.493, 5.62], [14.047, 1.283, 8.679], [4.988, 12.921, 1.336], [12.943, 7.0, 8.968], [4.115, 6.311, 5.685], [5.55, 13.825, 7.011], [1.421, 12.929, 3.487], [0.243, 2.495, 6.467], [1.922, 4.588, 8.504], [8.136, 11.506, 0.931], [7.686, 7.518, 6.745], [9.342, 6.89, 10.117], [5.947, 8.77, 10.097]], "Ge": [[12.933, 6.477, 3.664], [8.246, 12.098, 8.993], [8.887, 0.899, 7.162], [3.859, 6.094, 8.16], [2.467, 1.142, 8.877], [5.978, 9.533, 12.425], [0.257, 9.539, 2.382], [5.592, 8.259, 5.694], [3.681, 7.79, 9.987], [6.885, 6.547, 10.702], [9.09, 9.185, 5.61], [13.305, 11.537, 9.418], [3.958, 10.527, 4.134], [2.323, 8.688, 3.493], [12.722, 12.736, 1.379], [2.612, 11.269, 11.077], [2.419, 1.523, 0.742], [12.231, 9.737, 3.747], [4.509, 0.262, 12.042], [6.193, 1.088, 1.389], [10.799, 3.791, 2.818], [9.353, 8.683, 13.208], [11.812, 1.198, 10.113], [8.236, 5.594, 5.274], [2.419, 7.793, 13.829], [8.846, 5.092, 13.902]], "Te": [[9.455, 3.558, 11.812], [13.095, 9.242, 6.164], [7.425, 6.023, 2.816], [10.592, 2.587, 8.242], [1.715, 9.423, 9.49], [8.98, 13.915, 1.384], [11.534, 12.226, 3.655], [4.302, 3.155, 1.302], [7.241, 11.804, 12.463], [12.881, 4.676, 1.605], [3.206, 2.415, 11.107], [6.196, 9.394, 3.357], [9.803, 12.513, 6.725], [6.698, 1.42, 12.732], [10.905, 5.004, 5.169], [12.228, 8.612, 11.076], [3.484, 6.911, 1.953], [5.814, 4.671, 9.212], [5.272, 3.181, 4.388], [0.614, 12.867, 11.392], [10.87, 12.791, 10.109], [13.946, 8.202, 0.183], [13.781, 13.174, 7.317], [3.551, 10.159, 13.398], [3.065, 6.142, 11.947], [13.341, 4.843, 10.449], [10.021, 8.374, 3.301], [11.527, 1.446, 3.652], [0.914, 2.476, 12.847]]}}, "structure_relaxed_by_dft": {"cubic_cell_side_angstrom": 14.004, "positions_angstrom": {"As": [[3.091, 13.456, 13.758], [0.99, 11.673, 1.407], [2.723, 2.659, 6.793], [6.652, 5.892, 12.993], [1.206, 1.267, 2.72], [6.823, 3.655, 6.11], [8.319, 2.117, 4.88], [12.953, 1.027, 1.777], [6.372, 1.021, 3.903], [10.061, 13.882, 13.172], [11.63, 11.966, 13.382], [6.401, 11.42, 6.997], [0.976, 5.396, 4.706], [4.329, 10.152, 6.555], [9.633, 9.098, 10.823], [3.503, 12.948, 8.215], [11.278, 5.907, 11.781], [8.419, 3.728, 1.862], [7.044, 0.608, 8.685], [10.716, 9.32, 7.46], [0.035, 4.899, 6.948], [10.658, 6.653, 0.139], [3.946, 12.943, 3.522], [7.921, 11.378, 5.03], [4.682, 12.363, 10.272], [7.052, 8.072, 0.005], [11.284, 2.025, 13.771], [10.249, 10.401, 0.714], [10.612, 6.838, 7.975], [1.957, 7.486, 5.614], [13.97, 1.156, 8.392], [4.954, 12.936, 1.237], [12.931, 6.977, 8.935], [4.128, 6.285, 5.649], [5.512, 13.734, 6.883], [1.493, 12.919, 3.473], [0.262, 2.493, 6.282], [2.02, 4.416, 8.405], [7.972, 11.372, 0.992], [7.662, 7.535, 6.769], [9.376, 6.736, 10.169], [5.879, 8.798, 10.036]], "Ge": [[12.864, 6.403, 3.68], [8.304, 12.336, 9.139], [8.807, 1.038, 7.054], [3.904, 6.005, 8.104], [2.448, 1.109, 8.699], [5.95, 9.504, 12.381], [0.378, 9.484, 2.358], [5.595, 8.24, 5.682], [3.647, 7.727, 9.907], [6.885, 6.574, 10.568], [9.066, 9.201, 5.589], [13.134, 11.597, 9.432], [3.996, 10.509, 4.079], [2.424, 8.606, 3.452], [12.726, 12.596, 1.489], [2.601, 11.212, 11.034], [2.112, 1.668, 0.4], [12.276, 9.497, 3.75], [4.449, 0.298, 11.863], [6.204, 1.181, 1.196], [10.769, 3.743, 2.833], [9.382, 8.584, 13.258], [11.979, 1.712, 10.033], [8.079, 5.612, 5.245], [2.532, 7.625, 13.804], [8.852, 5.015, 13.777]], "Te": [[9.778, 3.445, 11.854], [13.025, 9.094, 6.252], [7.39, 5.992, 2.737], [10.574, 2.71, 7.912], [1.707, 9.376, 9.383], [8.865, 13.727, 1.615], [11.65, 12.001, 3.786], [4.205, 3.183, 0.983], [7.209, 11.787, 12.444], [12.959, 4.535, 1.681], [3.112, 2.301, 10.883], [6.24, 9.325, 3.339], [9.776, 12.581, 6.755], [6.736, 1.397, 12.429], [10.745, 5.016, 5.172], [12.247, 8.631, 11.031], [3.441, 6.613, 2.041], [5.917, 4.655, 9.116], [5.06, 3.269, 4.059], [0.647, 12.886, 11.287], [10.908, 13.161, 10.23], [13.995, 8.102, 0.178], [13.663, 12.943, 7.137], [3.517, 10.075, 13.392], [3.152, 6.015, 11.882], [13.422, 4.833, 10.426], [9.951, 8.299, 3.306], [11.336, 1.398, 3.836], [13.692, 1.979, 12.643]]}}, "run_times": ["melt and quench on a learned NEP in LAMMPS, and an anneal on PET-MAD-S 1.6, 6 runs (97 to 101 atoms): 859 to 997 s each on 4 vCPUs (AMD EPYC).", "r²SCAN+rVV10 relaxation in VASP, 6 runs (97 to 101 atoms): 573 to 1,007 s each on 16 vCPUs (AMD EPYC, Intel Xeon).", "r²SCAN response to a field in VASP, with no result: 111 s on 16 vCPUs (AMD EPYC).", "r²SCAN+rVV10 elastic constants in VASP, 6 runs (97 to 101 atoms): 709 to 1,263 s each on 16 vCPUs (AMD EPYC, Intel Xeon).", "HSE06 levels in VASP, 4 runs (97 to 101 atoms): 154 to 216 s each on 16 vCPUs (AMD EPYC, Intel Xeon).", "r²SCAN optical spectrum in VASP, 4 runs (97 to 101 atoms): 384 to 820 s each on 16 vCPUs (AMD EPYC, Intel Xeon).", "r²SCAN response to a field in VASP, 3 runs (99 to 101 atoms): 1,943 to 4,245 s each on 16 vCPUs (AMD EPYC, Intel Xeon).", "r²SCAN+rVV10 force constants in VASP, 3 runs (99 to 101 atoms): 456 to 649 s each on 16 vCPUs (AMD EPYC, Intel Xeon)."]}